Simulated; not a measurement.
{"formula": "Ti4C3N", "space_group": "Pm-3m", "property": "phonon-limited electrical resistivity", "method": {"name": "Harmonic phonons and their coupling to the electrons by linear response in r²SCAN, without spin–orbit coupling, and then the Boltzmann equation, whose result our own script scales to the converged plasma energy", "program": "dft", "known_error": "In our tests it gave 0.35 to 1.6 times the measured resistivities of 37 compounds, and typically 0.85 times."}, "notes": ["The resistivity is the ordered model's. Scattering by disorder is left out, and can far outweigh the phonons', so the disordered alloy's may be many times higher.", "The mesh of phonons stands for a supercell 13 Å wide. The electrons' smearing of 0.4 eV, with which the phonons were calculated, can hide a weak charge-density wave.", "The wire is a square one along an edge of the cubic cell, whose walls scatter every electron diffusely. Wires in other directions may differ: in our two tests on cubic metals, they gave up to 7% more in NiAl, and about twice as much in ReO₃.", "In our tests on 20 superconductors, λ in r²SCAN was typically 1.5 times the value inferred from experiment."], "caution": "Some of these results are doubtful; see the notes after them.", "structure": {"cell": {"a": 4.301}, "sites": [["Ti", "1a", 0, 0, 0], ["Ti", "3c", 0, 0.5, 0.5], ["C", "3d", 0.5, 0, 0], ["N", "1b", 0.5, 0.5, 0.5]], "relaxed_in": "r²SCAN", "starting_structure": "an ordered model of a disordered alloy, made by putting other elements into a structure from the Materials Project or the Crystallography Open Database and relaxing it with the learned potential PET-OMat"}, "values": {"resistivity_300K_microohm_cm": 15, "resistivity_rise_300K_percent_per_K": 0.51, "resistivity_77K_microohm_cm": 0.7, "resistivity_of_8nm_wire_along_best_of_three_axes_300K_microohm_cm": 26, "current_weighted_mean_free_path_300K_nm": 10, "drude_lifetime_300K_fs": 14, "electronic_thermal_conductivity_by_wiedemann_franz_300K_W_per_m_K": 48, "plasma_energy_eV": 4.8, "root_mean_square_fermi_speed_1e6_m_per_s": 0.64, "states_of_both_spins_at_fermi_level_per_eV_per_atom": 0.21, "electron_phonon_coupling_lambda": 0.36, "transport_electron_phonon_coupling": 0.43, "phonon_energy_below_which_half_of_the_transport_coupling_lies_meV": 45, "phonon_energy_below_which_half_of_the_resistivity_at_77K_lies_meV": 23}, "ground_state": {"method": "r²SCAN", "program": "dft", "energy_above_hull_meV_per_atom": 0, "magnetic_order": "none"}, "notes_on_the_results": {"notes": ["In μΩ cm, the resistivity is 1207 times the transport coupling, λ_tr, over the square of the plasma energy in eV, times 0.73 for how fully 300 K excites the phonons, and times 0.93 for the rest: the current favours the states that scatter least, and the bands change within kT of the Fermi level. The rise with temperature and the value at 77 K are by Ziman's formula, which at 77 K lay 10 to 80% above the full Boltzmann equation in our tests.", "The mean free path isn't scaled to the converged plasma energy, and its convergence with the mesh for the Fermi surface wasn't checked. With an eighth of the points on the mesh for the Fermi surface, the resistivity comes out within 1%, and the wire's differs by 5%. The full mesh's density of states is within 3% of the converged one. The phonons' own mesh wasn't refined. The phonons were calculated directly at none of the wavevectors that would double the primitive cell, so an instability there could be missed."]}, "run_times": {"this_property": ["r²SCAN single point, 2 runs (8 atoms): 4 s (108 k-points) and 7 s (1,024 k-points) on 4 vCPUs (AMD EPYC).", "r²SCAN relaxation (8 atoms, 500 k-points, 2 steps): 5 s on 4 vCPUs (AMD EPYC).", "r²SCAN DFPT electron–phonon coupling with its ground state, Boltzmann resistivity and Eliashberg equations (8 atoms, 9×9×9 k-mesh, 3×3×3 q-mesh, 20×20×20 fine k- and q-mesh): 34 min on 16 vCPUs (AMD EPYC).", "Together these used 9.2 vCPU-hours."]}}